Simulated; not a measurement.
{"formula": "La5Pt4Au", "space_group": "Immm", "property": "plasma frequency and Fermi velocity", "method": {"name": "r²SCAN", "program": "The DFT code and BoltzTraP2 26.3.1", "known_error": "In our tests on 28 metals, its plasma frequencies missed the measured ones by 13% in the median and were mostly too high, most of all in the magnets Fe and FeSn, at 1.7 and 2.6 times the measured."}, "notes": ["BoltzTraP2 interpolated the bands from 927 irreducible k-points. The sums over the Fermi surface are at 300 K, without spin–orbit coupling. The plasma frequency is Drude's, unscreened. All electrons are taken to have one mean free path λ, which isn't calculated. Correlations that make electrons heavier are left out."], "structure": {"cell": {"a": 4.261, "b": 6.05, "c": 21.445}, "sites": [["La", "2a", 0, 0, 0], ["La", "4i", 0, 0, 0.1975], ["La", "4i", 0, 0, 0.3919], ["Pt", "4j", 0.5, 0, 0.0985], ["Pt", "4j", 0.5, 0, 0.2971], ["Au", "2d", 0.5, 0, 0.5]], "relaxed_in": "r²SCAN", "starting_structure": "a calculated one from the Alexandria database"}, "values": {"plasma_frequency_eV": 4.44, "rms_fermi_velocity_1e5_m_per_s": 6.52, "resistivity_times_mean_free_path_1e-16_ohm_m2": 16.9, "lowest_plasma_frequency_eV": 4.17, "highest_plasma_frequency_eV": 4.83, "resistivity_times_mean_free_path_along_best_axis_1e-16_ohm_m2": 14.0, "resistivity_times_mean_free_path_along_worst_axis_1e-16_ohm_m2": 19.1}, "ground_state": {"method": "r²SCAN", "program": "dft", "energy_above_hull_meV_per_atom": 31, "magnetic_order": "none"}, "notes_on_the_results": {"notes": ["The plasma frequency is 4.83 eV along b, 4.29 along c and 4.17 along a, with a root mean square of 4.44. On their own k-mesh, these sums have 0.49 states per eV and atom at the Fermi level.", "The resistivity times λ is 14.0 × 10⁻¹⁶ Ω m² along b, 18.6 along c and 19.1 along a, with a harmonic mean of 16.9."]}, "run_times": {"this_property": ["r²SCAN single point with band energies, 7 runs (10 atoms, 160 k-points): from 12 s (bands at 65 k-points) to 55 s (bands at 927 k-points) on 16 vCPUs (AMD EPYC), summing to 3.9 min.", "BoltzTraP2, band interpolation and Boltzmann transport, 4 runs (10 atoms): from 5 s (7 bands, 65 irreducible k-points) to 9 s (8 bands, 927 irreducible k-points) on 4 vCPUs (AMD EPYC), summing to 28 s.", "Together these used 64 vCPU-minutes."]}}